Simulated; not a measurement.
{"formula": "Cu2ZnGeS4", "space_group": "I-42m", "property": "infrared spectrum", "method": {"name": "r²SCAN, from the harmonic vibrations at Γ and the Born charges", "program": "dft", "known_error": "In our tests of r²SCAN on 200 measured infrared and Raman lines of 41 crystals, half of the frequencies were within 1.6% and nine in ten within 7%, soft ones worst, but no intensity was compared with a measurement."}, "notes": ["By symmetry, the optical modes are 2A1 + 2B1, seen in Raman spectra alone; 4B2 + 6E, seen in both Raman and infrared spectra; and A2, seen in neither.", "The lines are at their harmonic, transverse frequencies. Stability away from Γ wasn't calculated. Only some are described one by one, mostly the strongest. Intensities are areas, averaged over directions and for a mole of the formula as it's written. A relative one has the largest as 100. Brackets give the direction of the field that is absorbed. Only the main shares of the kinetic energy are given. A line with no motion named may still stretch bonds.", "The remaining notes are on the crystal's structure and ground state.", "r²SCAN puts Cu's and Ag's filled d levels too high, so such a compound's gap is typically 0.6 to 1.1 eV too narrow, and can close."], "caution": "Some of these results are doubtful; see the notes after them.", "structure": {"cell": {"a": 5.28, "c": 10.626}, "sites": [["Cu", "4d", 0, 0.5, 0.25], ["Zn", "2a", 0, 0, 0], ["Ge", "2b", 0, 0, 0.5], ["S", "8i", 0.2422, 0.2422, 0.373]], "relaxed_in": "r²SCAN", "starting_structure": "a calculated one from the Materials Project"}, "values": {"infrared_active_lines": 10, "strongest_line_cm-1": 356, "its_intensity_km_per_mol": 509, "total_intensity_km_per_mol": 1676, "highest_polar_longitudinal_frequency_cm-1": 386, "lines": [{"frequency_cm-1": 83, "symmetry": "E (⊥ c)", "relative_intensity": 2, "raman_active": true, "kinetic_energy": "Cu 44%, Zn 33%, S 16%"}, {"frequency_cm-1": 177, "symmetry": "E (⊥ c)", "relative_intensity": 8, "raman_active": true, "kinetic_energy": "Zn 36%, Ge 27%, Cu 25%"}, {"frequency_cm-1": 256, "symmetry": "E (⊥ c)", "relative_intensity": 84, "raman_active": true, "kinetic_energy": "S 73%, Cu 19%", "motion": "stretches Cu–S"}, {"frequency_cm-1": 291, "symmetry": "E (⊥ c)", "relative_intensity": 50, "raman_active": true, "kinetic_energy": "S 84%"}, {"frequency_cm-1": 309, "symmetry": "B2 (∥ c)", "relative_intensity": 39, "raman_active": true, "kinetic_energy": "S 70%, Zn 19%"}, {"frequency_cm-1": 356, "symmetry": "E (⊥ c)", "relative_intensity": 100, "raman_active": true, "kinetic_energy": "S 74%, Ge 26%", "motion": "stretches Ge–S"}, {"frequency_cm-1": 373, "symmetry": "B2 (∥ c)", "relative_intensity": 44, "raman_active": true, "kinetic_energy": "S 73%, Ge 27%", "motion": "stretches Ge–S"}], "all_absorbing_lines_cm-1": [83, 112, 112, 170, 177, 256, 291, 309, 356, 373], "their_relative_intensities": [2, 0, 0, 1, 8, 84, 50, 39, 100, 44]}, "ground_state": {"method": "r²SCAN", "program": "dft", "energy_above_hull_meV_per_atom": 0, "magnetic_order": "none"}, "notes_on_the_results": {"notes": ["The second strongest line, at 256 cm⁻¹, is 84% as strong as the strongest, so a small error could make them change places.", "The Born charges, as means over directions and each element's atoms, are 0.66 for Cu, 2.12 for Zn, 2.93 for Ge and −1.59 for S."]}, "run_times": {"this_property": ["r²SCAN DFPT Γ-point phonons, permittivity and Born charges with their ground state (8 atoms, 245 k-points, 2,400-point k-mesh for the field's response in a reduced basis): 9.8 min on 16 vCPUs (AMD EPYC)."]}}